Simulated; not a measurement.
{"formula": "Ca6AgIn5", "space_group": "P2/m", "property": "relaxed structure and formation energy", "method": {"name": "r²SCAN", "program": "dft", "known_error": "On alloys and other crystals with few anions or none in our tests, it missed measured formation enthalpies by 0.05 eV per atom and volumes by 1.5% on average. Its competing phases and elements may have used any of our builds. Put on one zero, their energies agreed within 0.13 meV per atom in nine of ten, but about one magnetic run in fifty ended in another state."}, "notes": ["A learned potential took the relaxation's first steps, and DFT finished it. No distortion of lower symmetry was looked for, except any that an order of spins or orbitals brings, so the crystal may be unstable against one.", "The hull is built from a list of measured and predicted phases of these elements, in the same method. Most of those were relaxed by a learned potential and then loosely by DFT, which in a few left the potential's cell as it was.", "In our tests the cohesive energies of 22 transition metals missed by 0.4 eV per atom on average, and a compound carries its elements' errors in proportion.", "The states at the Fermi level are averaged over about 0.1 eV.", "A label such as Ca1 counts that element's sites, in the structure's order.", "The formation energy is relative to fcc Ca, fcc Ag and tetragonal In."], "structure": {"cell": {"a": 5.371, "b": 7.694, "c": 8.495, "beta": 108.28}, "sites": [["Ca", "2i", 0, 0.2438, 0], ["Ca", "4o", 0.3379, 0.248, 0.6737], ["Ag", "1d", 0.5, 0, 0], ["In", "1e", 0.5, 0.5, 0], ["In", "2m", 0.1681, 0, 0.3399], ["In", "2n", 0.1672, 0.5, 0.3367]], "relaxed_in": "r²SCAN", "before_relaxation": {"source": "a calculated one from the Alexandria database", "space_group": "P2/m", "cell": {"a": 5.376, "b": 7.787, "c": 8.461, "beta": 107.33}, "sites": [["Ca", "2i", 0, 0.2437, 0], ["Ca", "4o", 0.3418, 0.2483, 0.6741], ["Ag", "1d", 0.5, 0, 0], ["In", "1e", 0.5, 0.5, 0], ["In", "2m", 0.1624, 0, 0.3425], ["In", "2n", 0.1634, 0.5, 0.3368]]}}, "values": {"formation_energy_eV_per_atom": -0.527, "energy_above_hull_meV_per_atom": 12, "cohesive_energy_eV_per_atom": 2.81, "band_gap_eV": 0.0, "states_at_fermi_level_per_eV_per_atom": 0.52, "unenhanced_sommerfeld_coefficient_mJ_per_K2_per_mol_of_atoms": 1.23, "density_g_per_cm3": 4.6, "volume_Å3_per_atom": 27.78, "magnetic_order": "none", "dimensions_of_bonding": 3, "is_polar": false, "nearest_neighbours_Å": {"Ca–Ag": 3.25, "Ca–In": 3.27}, "neighbours": {"Ca1": "2 Ag at 3.28 Å, 6 In (2 at 3.32, 2 at 3.33 and 2 at 3.36 Å) and 5 Ca (1 at 3.75 and 4 at 3.76 Å)", "Ca2": "1 Ag at 3.25 Å, 7 In at 3.27 to 3.34 Å and 6 Ca at 3.76 to 3.89 Å", "Ag": "8 Ca (4 at 3.25 and 4 at 3.28 Å) [cube]", "In1": "8 Ca (4 at 3.27 and 4 at 3.33 Å)", "In2": "8 Ca (2 at 3.29, 4 at 3.30 and 2 at 3.32 Å) and 4 In (1 at 3.71, 1 at 3.74 and 2 at 3.85 Å)", "In3": "8 Ca (4 at 3.31, 2 at 3.34 and 2 at 3.36 Å)"}, "shortest_distances_of_other_pairs_Å": {"Ag–In": 3.84}, "lowest_mixture_of_other_formulas": [{"formula": "CaIn", "space_group": "I4/mmm", "share_of_atoms": 0.833, "formation_energy_eV_per_atom": -0.586, "structure_is_from": "the Materials Project"}, {"formula": "CaAg", "space_group": "Cmcm", "share_of_atoms": 0.167, "formation_energy_eV_per_atom": -0.306, "structure_is_from": "the Materials Project"}], "energy_above_that_mixture_meV_per_atom": 12}, "notes_on_the_results": {"notes": ["The crystal's structure is within 0.1 Å of space group Cmmm.", "Another structure of this formula, one from Alexandria in space group P2/m, lies 4 meV per atom above the crystal, which counts as a tie, and has nearly the same volume.", "No lower state came from starting with parallel or opposed spins."]}, "run_times": {"relaxation_and_ground_state": ["The learned potential PET-MAD, first guess at the structure, which DFT may not use (12 atoms): 12 s on 4 vCPUs (Intel Xeon).", "r²SCAN single point, 5 runs (12 atoms): from 19 s (108 k-points, light settings) to 28 s (24 k-points, spin-polarised) on 4 vCPUs (AMD EPYC), summing to 1.9 min.", "r²SCAN single point, 7 runs (spin-polarised, light settings): from 14 s (12 atoms, 108 k-points) to 35 s (24 atoms, 63 k-points) on 16 vCPUs (AMD EPYC), summing to 2.7 min.", "r²SCAN relaxation, 2 runs (12 atoms): 19 s (126 k-points, 6 steps) and 26 s (270 k-points, 4 steps) on 16 vCPUs (AMD EPYC).", "r²SCAN single point with band energies (12 atoms, 144 k-points, bands at 176 k-points): 27 s on 16 vCPUs (AMD EPYC).", "Together these used 71 vCPU-minutes."]}}